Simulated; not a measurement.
{"formula": "KNa2O(OH)", "space_group": "I4mm", "property": "point defect", "of": {"defect": "C on O's site", "site": ["O", "2a", 0, 0, 0.364]}, "method": {"name": "HSE06 supercell at one k-point, with the atoms held where r²SCAN left them after a search in PBEsol, and corrected for its size", "program": "VASP 6.6.1, with our DFT code for the band gap and the permittivities, and pydefect 0.10.1 for the correction"}, "notes": ["Only the nearest neighbours are listed, so longer bonds may be left out.", "The remaining notes are on the crystal's structure and ground state.", "The gap in r²SCAN is typically 20 to 30% too narrow, by our tests."], "caution": "Some of these results are doubtful; see the notes after them.", "values": {"host_band_gap_eV": 3.84, "stable_charges": [2, 1, -1, -2], "transition_levels": [{"charges": "+2/+1", "above_valence_band_eV": 1.35, "below_conduction_band_eV": 2.5}, {"charges": "+1/-1", "above_valence_band_eV": 3.09, "below_conduction_band_eV": 0.75}, {"charges": "-1/-2", "above_valence_band_eV": 3.84, "below_conduction_band_eV": 0.01}]}, "structure": {"cell": {"a": 3.901, "c": 10.448}, "sites": [["K", "2a", 0, 0, 0], ["Na", "4b", 0, 0.5, 0.2416], ["O", "2a", 0, 0, 0.364], ["O", "2a", 0, 0, 0.6302], ["H", "2a", 0, 0, 0.4601]], "relaxed_in": "r²SCAN", "starting_structure": "a calculated one, made by putting other elements into a structure from the Materials Project or the Crystallography Open Database and relaxing it with the learned potential PET-OMat"}, "ground_state": {"method": "r²SCAN", "program": "our DFT code", "energy_above_hull_meV_per_atom": 41, "magnetic_order": "none"}, "notes_on_the_results": {"notes": ["Charges from +2 to −2 were calculated, in a supercell of 54 atoms whose images lie 9.8 Å apart. There, at one mean-value k-point, away from Γ, VASP relaxed 18 defect structures with PBEsol, and then, with r²SCAN, the best at each charge that the defect held. A relaxation stops, often at its first step in the second functional, once it is predicted to gain under 4 meV more in the first or 8 meV in the second, and that gain is counted. One that runs out of steps may have up to 50 meV left. The size correction (after Kumagai and Oba) uses a static permittivity of 8.2 to 14.2 by axis. Of two sites it is on the one that is lowest at a charge of −2, by 0.66 eV in PBEsol. Its other charges were started only there, and on another site its levels may differ.", "VASP then ran HSE06 on five of the defect's structures and on the perfect cell, with the atoms held. Those are the states that were stable in r²SCAN or might become so, and the hybrid hasn't tested any other charge. The valence-band top is the perfect cell's highest level, moved by r²SCAN's step from its k-point to the true top, and the gap of 3.8 eV is HSE06's by our DFT code.", "As the Fermi level rises through the gap, the defect's charge goes from +2 to +1, then −1, then −2. (+2/+1) lies 1.35 eV above the valence-band top and 2.50 eV below the conduction-band bottom. (+1/−1) lies 3.09 eV above the valence-band top and 0.75 eV below the conduction-band bottom. It takes more than one electron at once (negative U), and there the charge 0 lies 0.44 eV higher. (−1/−2) lies 3.84 eV above the valence-band top and 0.01 eV below the conduction-band bottom.", "Counting from the valence-band top, the study from r²SCAN's energies, in the same gap, has (+2/+1) at 1.16 eV; (+1/−1) at 2.96 eV.", "At a charge of −2, it has 1 H at 1.12 Å, where O had 1 H at 1.00 Å. At a charge of −1, with one unpaired electron and 72% of the atoms' spin on one C, it has 1 H at 1.12 Å, where O had 1 H at 1.00 Å. At a charge of +1, with one unpaired electron and 61% of the atoms' spin on one C, it has 1 H at 1.12 Å, where O had 1 H at 1.00 Å, and lies 1.1 Å off the site, and one H atom has moved 1.2 Å off its site. At a charge of +2, it has 1 H at 1.16 Å and 1 O at 1.28 Å, where O had 1 H at 1.00 Å, and lies 1.3 Å off the site, and one H atom has moved 1.3 Å off its site.", "At a charge of +2, HSE06 leaves a force of 1.0 eV/Å, net of any in the perfect cell, on an atom, so that state might gain up to some tenths of an eV by relaxing.", "That near the conduction-band bottom, and at so high a charge, (−1/−2) may not lie in the gap at all, given the error of the correction for the cell's size.", "HSE06 often makes so wide a gap too narrow, by a few tenths of an eV or, in the widest, by over 2 eV, so levels may lie further from one edge or both than is given, and one just inside the true gap may be missed."], "on_the_method": {"known_error": "Only two deep acceptors' levels were checked, which were 0.06 and 0.13 eV deeper than measured."}}, "run_times": {"this_property": ["Our DFT code, r²SCAN single point (6 atoms, 128 k-points): 5 s on 4 vCPUs (Intel Xeon).", "Our DFT code, HSE06 single point with band energies, 2 runs (6 atoms, 147 k-points): 2.6 min (bands at 2 k-points) and 2.7 min (bands at 1 k-point) on 16 vCPUs (Intel Xeon).", "Our DFT code, r²SCAN single point with band energies (6 atoms, 243 k-points, bands at 4 k-points): 5 s on 4 vCPUs (Intel Xeon).", "Our DFT code, r²SCAN DFPT Γ-point phonons, permittivity and Born charges with their ground state (6 atoms, 128 k-points, further k-points of its own for the field's response): 17 s on 4 vCPUs (Intel Xeon).", "pydefect, finite-size charge corrections, 21 runs: 1 to 4 s each on 4 vCPUs (AMD EPYC), summing to 47 s.", "Its runs, timed or not, include those on the perfect crystal, and the semilocal search for the defect's structures."]}}